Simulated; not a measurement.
{"formula": "AuSeO3", "space_group": "P-1", "property": "point defect", "of": {"defect": "Cl on O's site", "site": ["O", "2i", 0.3893, 0.0554, 0.8208]}, "method": {"name": "DD-RSH-CAM supercell at one k-point, with the atoms held where r²SCAN+rVV10 left them after a search in PBEsol, and corrected for its size, with a higher spin's energy counted from its closed shell's by a second code", "program": "VASP 6.6.1, with our DFT code for the band gap and the permittivities, our DFT code for the energy of a higher spin against its closed shell, and pydefect 0.10.1 for the correction", "known_error": "Seventeen donors' levels were 0.19 eV from measured ones on average, but the six deeper than 0.1 eV were 0.4 off and the worst 1.7. None of those checks against measurement had a state whose energy was counted from its closed shell's by a second code, as one is here."}, "notes": ["Charges from +1 to −1 were calculated, in a supercell of 60 atoms whose images lie 9.7 Å apart. There, at one mean-value k-point, away from Γ, VASP relaxed 13 defect structures with PBEsol, and then, with r²SCAN+rVV10, the best at each charge that the defect held. A relaxation stops, often at its first step in the second functional, once it is predicted to gain under 4 meV more in the first or 8 meV in the second, and that gain is counted. One that runs out of steps may have up to 50 meV left. The size correction (after Kumagai and Oba) uses a static permittivity of 4.7 to 10.0 by axis. Of three sites it is on the one that is lowest at a charge of +1, by 0.13 and 0.44 eV in PBEsol. Its other charges were started only there, and on another site its levels may differ.", "The remaining notes are on the crystal's structure and ground state.", "In our tests on compounds of Rh, Ir, Pd, Pt or Au with oxygen or a halogen, the gap in r²SCAN+rVV10 was typically 30 to 50% narrower than HSE06's, which may itself be too wide.", "With spin–orbit coupling a gap in r²SCAN+rVV10 is usually too narrow, so it needn't be nearer the real one than the gap without."], "caution": "Some of these results are doubtful; see the notes after them.", "structure": {"cell": {"a": 4.481, "b": 4.754, "c": 7.35, "alpha": 80.81, "beta": 79.92, "gamma": 87.64}, "sites": [["Au", "1a", 0, 0, 0], ["Au", "1b", 0, 0, 0.5], ["Se", "2i", 0.4573, 0.6063, 0.2477], ["O", "2i", 0.1781, 0.6284, 0.1081], ["O", "2i", 0.265, 0.663, 0.4571], ["O", "2i", 0.3893, 0.0554, 0.8208]], "relaxed_in": "r²SCAN+rVV10", "starting_structure": "a calculated one from the Alexandria database"}, "values": {"host_band_gap_eV": 3.17, "stable_charges": [1, 0, -1], "transition_levels": [{"charges": "+1/0", "above_valence_band_eV": null, "below_conduction_band_eV": null}, {"charges": "0/-1", "above_valence_band_eV": 2.03, "below_conduction_band_eV": 1.14}]}, "ground_state": {"method": "r²SCAN+rVV10", "program": "our DFT code", "energy_above_hull_meV_per_atom": 33, "magnetic_order": "none"}, "notes_on_the_results": {"notes": ["VASP then ran DD-RSH-CAM on three of the defect's structures and on the perfect cell, with the atoms held. Those are the states that were stable in r²SCAN or might become so, and the hybrid hasn't tested any other charge. The valence-band top is the perfect cell's highest level, moved by r²SCAN's step from its k-point to the true top, and the gap of 3.2 eV is DD-RSH-CAM's by our DFT code. These values leave out spin–orbit coupling, which narrows the ground state's gap by 0.14 eV. DD-RSH-CAM's share of exact exchange falls from 100% at short range to 20% at long range, which is the inverse of the crystal's electronic permittivity, and is half way between at 0.4 Å. Where a band edge is made of d levels whose shell isn't full, DD-RSH-CAM's gap can be far too wide: by 1 to 3 eV in the monoxides from MnO to NiO (Liu et al., 2020, J. Phys.: Condens. Matter 32, 015502). In our tests it is 0.7 eV too wide in TiO₂, whose shell is empty, and in LiCoO₂, whose cobalt has no moment, it is 6.5 eV where HSE06 gives 4.2.", "As the Fermi level rises through the gap, the defect's charge goes from +1 to 0, then −1. (0/−1) lies 2.03 eV above the valence-band top and 1.14 eV below the conduction-band bottom.", "At a charge of +1, it has 1 Au at 2.26 Å and 1 Se at 2.60 Å, where O had 1 Se at 1.74 Å and 1 Au at 1.99 Å, and lies 0.4 Å off the site, and one Se atom has moved 1.0 Å away from the defect's site. At a charge of 0, with one unpaired electron and 52% of the atoms' spin on one Au, it has 1 Au at 2.25 Å and 1 Se at 2.74 Å, where O had 1 Se at 1.74 Å and 1 Au at 1.99 Å, and lies 0.4 Å off the site, and one Se atom has moved 1.0 Å away from the defect's site. At a charge of −1, with two unpaired electrons and 53% of the atoms' spin on two Au, it has 1 Au at 2.34 Å, 1 Se at 2.55 Å and 1 O at 2.80 Å, where O had 1 Se at 1.74 Å, 1 Au at 1.99 Å and 1 O at 2.56 Å, and lies 0.4 Å off the site, and one Se atom has moved 0.9 Å away from the defect's site.", "Where a closed shell's last filled and first empty orbitals lay close in energy and were at least partly localised, our DFT code relaxed it in r²SCAN+rVV10 both without spin and as a triplet. For the charge of −1, where they lay 0.57 eV apart, the triplet was then relaxed in VASP too, and there it lies 0.20 eV higher than the closed shell once the spread carriers have moved with the band edges (0.25 eV lower before). So the spin at −1 is unsure in r²SCAN+rVV10. Our DFT code then ran DD-RSH-CAM on both spins, each held at its own structure in r²SCAN+rVV10. The higher spin's energy is VASP's for the closed shell plus our DFT code's difference, and its atoms' spins are our DFT code's, by Hirshfeld's partition. In DD-RSH-CAM the triplet at −1 is 0.57 eV lower than the closed shell, and takes its place. At the closed shell's structure instead, the triplet lies 1.21 eV higher than the closed shell. No state with opposed spins and no net moment was sought.", "At a charge of 0, DD-RSH-CAM leaves a force of 2.1 eV/Å, net of any in the perfect cell, on an atom, so that state might gain up to some tenths of an eV by relaxing.", "Each charge's spin was chosen at a k-point that splits degenerate levels, and in PBEsol unless another came close there or a triplet was run as above, so a higher one may be the true one. Only the nearest neighbours are listed, so longer bonds may be left out.", "In the study in r²SCAN, the last electron at a charge of −1 is bound hardly more deeply, if at all, than one that traps itself in the perfect crystal, which gains 0.46 eV with its self-interaction avoided. So it may belong or pass to the host, and that charge may not be stable.", "At one or more charges, the potentials at the distant atoms, on which the correction for the supercell's size is aligned, disagree among themselves. So that correction is unusually uncertain there, and the values that it's likeliest to spoil aren't given.", "The remaining notes are on the crystal's structure and ground state.", "The crystal's relaxation moved far from the starting structure.", "Learned potentials relaxed some other structures of this formula and put them higher, and DFT didn't calculate them, so one may still be lower."]}, "run_times": {"this_property": ["Our DFT code, r²SCAN DFPT permittivity and Born charges with their ground state (10 atoms, 168 k-points, further k-points of its own for the field's response): 26 s on 16 vCPUs (AMD EPYC).", "Our DFT code, RPA@r²SCAN dielectric matrix at one q-point with its ground state (10 atoms, 4 k-points, 635 empty bands, 150 eV screening cutoff): 11 s on 16 vCPUs (AMD EPYC).", "Our DFT code, DD-RSH-CAM single point (10 atoms, 108 k-points): 77 s on 16 vCPUs (AMD EPYC).", "Our DFT code, DD-RSH-CAM's screened stand-in single point with band energies (10 atoms, 108 k-points, bands at 5 k-points): 2.5 min on 16 vCPUs (AMD EPYC).", "Our DFT code, r²SCAN single point (10 atoms, 72 k-points): 12 s on 4 vCPUs (AMD EPYC).", "Our DFT code, r²SCAN single point (10 atoms, 280 k-points): 10 s on 16 vCPUs (AMD EPYC).", "Our DFT code, r²SCAN single point with band energies (10 atoms, 72 k-points, bands at 239 k-points): 7 s on 16 vCPUs (AMD EPYC).", "Our DFT code, r²SCAN single point with band energies (10 atoms, 72 k-points, bands at 67 k-points): 24 s on 4 vCPUs (AMD EPYC).", "Our DFT code, HSE06 single point with band energies (10 atoms, 108 k-points, bands at 6 k-points): 2.3 min on 16 vCPUs (AMD EPYC).", "Our DFT code, r²SCAN single point with band energies (10 atoms, 126 k-points, bands at 4 k-points): 14 s on 4 vCPUs (AMD EPYC).", "Our DFT code, r²SCAN DFPT Γ-point phonons, permittivity and Born charges with their ground state (10 atoms, 168 k-points, further k-points of its own for the field's response): 67 s on 16 vCPUs (AMD EPYC).", "pydefect, finite-size charge corrections, 18 runs: 2 to 4 s each on 4 vCPUs (AMD EPYC), summing to 43 s.", "Our DFT code, r²SCAN+rVV10 relaxation of a supercell's atoms, to compare its spins, 2 runs (60 atoms, 1 k-point): 3.5 min (5 steps) and 17 min (spin-polarised, 13 steps) on 4 vCPUs (Intel Xeon).", "Our DFT code, DD-RSH-CAM single point of a supercell, to compare its spins, 3 runs (60 atoms, 1 k-point): from 3.2 min to 16 min (spin-polarised) on 4 vCPUs (Intel Xeon), summing to 33 min.", "Its runs, timed or not, include those on the perfect crystal, and the semilocal search for the defect's structures."]}}